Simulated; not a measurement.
{"formula": "NbFeRuGa", "space_group": "F-43m", "property": "a calculation that gave no result", "of": {"calculation": "the phonons' Boltzmann equation", "settings": {"functional": "r2SCAN", "temperature": 300, "grain": 100}}, "method": {"name": "the phonons' Boltzmann equation, for the crystal as relaxed in r²SCAN", "program": "dft"}, "notes": ["The remaining notes are on the crystal's structure and ground state.", "r²SCAN puts the magnetic metals Cr, Fe and Co too low in energy beside many of their compounds, so one that has been made can seem unstable, most of all where that element is among its competing phases.", "r²SCAN can choose the wrong magnetic order, or give one to a crystal that really has none."], "caution": "The crystal's structure or ground state is in some doubt; see the notes after the results.", "structure": {"cell": {"a": 6.042}, "sites": [["Nb", "4a", 0, 0, 0], ["Fe", "4c", 0.25, 0.25, 0.25], ["Ru", "4d", 0.75, 0.75, 0.75], ["Ga", "4b", 0.5, 0.5, 0.5]], "relaxed_in": "r²SCAN", "starting_structure": "a calculated one from the Open Quantum Materials Database"}, "ground_state": {"method": "r²SCAN", "program": "dft", "energy_above_hull_meV_per_atom": 98, "magnetic_order": "antiferromagnetic"}, "notes_on_the_results": {"notes": ["The conductivity isn't settled, since in 1 of the first 2 pairs of displaced supercells the electrons settled with other magnetic moments than the crystal's at rest.", "The remaining notes are on the crystal's structure and ground state.", "Calculated moments can open a gap as narrow as this crystal's in one that is really a metal, as r²SCAN's do in TaSe₂, though a real gap may also be wider."]}, "run_times": {"this_calculation": ["Drawing of randomly displaced supercells: 1 s on 4 vCPUs (AMD EPYC).", "r²SCAN single point, 4 runs (spin-polarised): from 63 s (24 atoms, 72 k-points) to 2.4 min (40 atoms, 48 k-points) on 16 vCPUs (AMD EPYC), summing to 6.7 min.", "Together these used 1.8 vCPU-hours."]}}